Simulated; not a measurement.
{"title": "Electromigration barriers: the Si vacancy on PdSi(100)", "crystal": {"formula": "PdSi", "structure": "MnP type", "space group": "Pnma (62)", "r²SCAN conventional cell's edges in Å, and its angles": [5.583, 3.45, 6.13, 90.0, 90.0, 90.0]}, "face": "An ideal cut, bare and relaxed, with no search for a reconstruction or segregation. It has Si outermost. Of this plane's 3 ideal cuts it's the lowest in r²SCAN, at the exact composition. Those cuts are all between whole layers. A face with only part of its top layer wasn't among them, and can be lower.", "method": "Plane-wave PAW DFT, in a periodic slab of 90 atoms, 9.3 Å thick, with its lowest layers held, about 15 Å of vacuum and a dipole correction, at the perfect crystal's lattice at 0 K, with no spin–orbit coupling or zero-point energy. The learned potential PET-MAD proposed the starting structures, and gives none of the values. Structures and vibrations are r²SCAN's, without spin, with 0.25 eV of Gaussian smearing and k-points about 0.26 Å⁻¹ apart. Energies are single points on an interpolated mesh that is twice as fine, extrapolated from 0.15 eV of smearing to none, each with a search for lower electronic and magnetic states at 0.26 Å⁻¹. PBEsol and RPBE take those structures, scaled to their own volumes of the crystal. The smooth cutoff's middle is 390 eV in r²SCAN and 360 eV in the others. The vibrations of form 2, form 3, the saddle of hop 1, the saddle of hop 2, the saddle of hop 3 and the saddle of hop 5 were run separately, in 26 minutes on an H100, and aren't among its listed runs.", "lab_check": "This method missed its lab check. The main method differed from 11 measured barriers of a metal's own adatom, on faces of Al, Cu, Ir, Rh and W, by 22% on average (9 too high), and gave no value for 1 more. Our limit for passing is 20%. Vacancies, formation energies and compounds' faces are unchecked.", "our_tests": "In r²SCAN, on pure metals, larger slabs moved 47 defects' easiest barriers on average by 5% of their mean size (0.29 eV at most, and 8 by over 10%), their formation energies by 10% (0.22 eV, and 22), and 39 activation energies by 4% (0.28 eV, and 7). Denser k-points moved barriers and activation energies by under 1% on average, and δD's prefactor by up to twofold. Compounds' faces weren't tested so. A search can miss a lower form or route. ", "about": "As this defect travels it carries 1 Si atom the other way. A migration barrier is the highest saddle of the lowest route found on which the defect advances without end, over the lowest form that has the same atoms, which needn't lie on that route. How much it carries depends on its number too, so the activation energy adds its formation energy, with atoms taken from or given to the bulk. That is an effective energy at 300 °C, with the chemical potentials that the bulk's single defects set at the exact composition. δD is its number per area in equilibrium, with its vibrations' entropy, times its diffusion coefficient and an atom's volume, on a terrace with no steps or thermal expansion. Neither δD nor the activation energy is given where it forms for under 0.15 eV in this slab, since a face with so cheap a defect wouldn't stay as it was cut. Rates are from classical harmonic transition-state theory, with the forms in equilibrium with each other, and are poor for barriers under about 0.15 eV. All methods use r²SCAN's vibrations of all the free atoms, in which any mode under 0.3 THz counts as that, but for a saddle's unstable one. Diffusion is that of a walk on the listed hops. A hop with no prefactor of its own takes that of r²SCAN's limiting one, and a form with no vibrations of its own takes the entropy of r²SCAN's lowest. The walk's count of parallel paths can be threefold off. The temperatures stand for a working chip, an accelerated test and the hottest step in making its wiring, at zero pressure. The current's force isn't calculated here. Lengths are in Å, volumes in Å³, charges in e and moments in μB. Bader charges are rough, and are left out where the program found their basins unstable.", "search": {"about": "The potential tried hops of near atoms of either element into an empty site, and of two in a chain where one alone fell back. The defect had to stay within about 5 Å across, with at most three further misplaced atoms or empty sites, and no deeper than 1.6 Å. That width left out its displaced neighbours. A second search, from another seed, went on from the first. It sought no saddle over 7 eV. r²SCAN screened the likely hops by single points, and refined the lowest routes by climbing-image elastic bands.", "on the potential": {"forms": 16, "elastic bands": 52}, "in r²SCAN": {"single points": 14, "relaxations": 6, "elastic bands": 7}}, "effective formation energy of its lowest form, eV": {"r²SCAN": 0.07, "RPBE": 0.03}, "supercell": [[10.3501, -6.1305, 0.0], [10.3501, 6.1305, 0.0], [0.0, 0.0, 24.0]], "top layers of the clean face, in r²SCAN": {"Pd": {"mean Bader charge": -0.72}}, "forms, with energies over each method's lowest": [{"form": 1, "energy, eV": {"r²SCAN": 0.0, "PBEsol": 0.02, "RPBE": 0.0}, "in r²SCAN": {"parts": [{"part": "Si vacancy", "site's depth under the top": 0.0, "neighbours": {"Pd": "1 at 2.48, 2 at 2.55", "Si": "1 at 2.53, 1 at 2.61"}, "neighbours in the perfect cell": {"Pd": "2 at 2.42, 1 at 2.43", "Si": "2 at 2.66"}, "neighbours' mean Bader charges": {"Pd": -0.62, "Si": 0.78}}], "other atoms far off any site, with that distance": [["Si", 1.8]], "structure": {"elements, in order": "Si18Pd24Si23Pd24", "positions": [[11.2126, -0.443, 7.4988], [12.9377, -3.5082, 8.3258], [11.2126, -2.6222, 10.2904], [14.6627, -0.443, 7.4988], [6.0376, 2.6223, 8.3258], [14.6627, -2.6222, 10.2904], [18.1127, -0.443, 7.4988], [9.4876, 2.6223, 8.3258], [7.7626, 3.5083, 10.2904], [0.8625, -0.443, 7.4988], [12.9377, 2.6223, 8.3258], [11.2126, 3.5083, 10.2904], [4.3126, -0.443, 7.4988], [6.0376, -3.5082, 8.3258], [14.6627, 3.5083, 10.2904], [7.7626, -0.443, 7.4988], [9.4876, -3.5082, 8.3258], [7.7626, -2.6222, 10.2904], [12.9377, -1.8938, 6.5], [11.2126, -4.2366, 6.5331], [12.9377, -1.1714, 9.2916], [11.2126, -4.9591, 9.3247], [16.3877, -1.8938, 6.5], [4.3126, 1.8939, 6.5331], [16.3877, -1.1714, 9.2916], [4.3126, 1.1714, 9.3247], [9.4876, 4.2367, 6.5], [7.7626, 1.8939, 6.5331], [9.4876, 4.9591, 9.2916], [7.7626, 1.1714, 9.3247], [12.9377, 4.2367, 6.5], [11.2126, 1.8939, 6.5331], [2.5875, -1.1714, 9.2916], [11.2126, 1.1714, 9.3247], [6.0376, -1.8938, 6.5], [14.6627, 1.8939, 6.5331], [6.0376, -1.1714, 9.2916], [14.6627, 1.1714, 9.3247], [9.4876, -1.8938, 6.5], [7.7626, -4.2366, 6.5331], [9.4876, -1.1714, 9.2916], [18.1127, 1.1714, 9.3247], [2.5753, 0.4151, 11.1705], [11.2409, -0.4909, 13.1988], [12.9259, -3.4351, 14.0056], [6.0231, 0.4144, 11.1642], [14.6746, -0.4638, 13.1898], [5.9607, 2.6927, 13.8537], [16.1441, -3.4921, 16.3164], [9.4992, 0.4155, 11.1641], [18.0975, -0.4491, 13.1793], [9.439, 2.5645, 13.9884], [7.8307, 3.6283, 15.8516], [12.9549, 0.4076, 11.1783], [0.8594, -0.4148, 13.1338], [12.9395, 2.5992, 13.9646], [11.2359, 3.4704, 15.7994], [16.396, 0.4369, 11.1491], [4.294, -0.4081, 13.1816], [6.0705, -3.5299, 14.0239], [14.6505, 3.5498, 15.7542], [19.8309, 0.4181, 11.172], [7.7656, -0.4219, 13.1586], [9.6215, -3.4351, 14.0042], [7.7967, -2.5824, 15.7011], [12.9375, -1.9431, 12.023], [11.2064, -4.2333, 12.0737], [12.9717, -1.1215, 14.6999], [11.2707, -4.8907, 14.8294], [16.3873, -1.8993, 12.0115], [4.2932, 1.8909, 12.0955], [16.3944, -1.1796, 14.8168], [4.3075, 1.2969, 14.8941], [9.4776, 4.2104, 12.0967], [7.7734, 1.8786, 12.0833], [9.5486, 4.939, 14.876], [7.6175, 1.3048, 14.8884], [12.9563, 4.219, 12.081], [11.2314, 1.8712, 12.0828], [2.5434, -1.1863, 14.8763], [11.2056, 1.264, 14.8624], [6.0341, -1.8973, 12.1047], [14.6777, 1.8721, 12.091], [6.0362, -1.1584, 14.8727], [14.6674, 1.2882, 14.8812], [9.4917, -1.9175, 12.0548], [7.7543, -4.2463, 12.0983], [9.4264, -1.0978, 14.771], [18.2338, 1.2916, 14.8601]]}}}, {"form": 2, "energy, eV": {"r²SCAN": 0.12, "PBEsol": 0.0, "RPBE": 0.11}, "in r²SCAN": {"parts": [{"part": "Si vacancy", "site's depth under the top": 0.0}], "its vibrations' entropy over form 1's, in k": -0.8, "its share of these defects at 300 °C": 0.02}}, {"form": 3, "energy, eV": {"r²SCAN": 0.16, "PBEsol": 0.04, "RPBE": 0.16}, "in r²SCAN": {"parts": [{"part": "Si vacancy", "site's depth under the top": 0.0}], "other atoms far off any site, with that distance": [["Pd", 1.29], ["Si", 1.09]], "its vibrations' entropy over form 1's, in k": -0.1, "its share of these defects at 300 °C": 0.04}}, {"form": 4, "energy, eV": {"r²SCAN": 0.24, "PBEsol": 0.15, "RPBE": 0.26}, "in r²SCAN": {"parts": [{"part": "Si vacancy", "site's depth under the top": 0.0}], "other atoms far off any site, with that distance": [["Si", 1.62]]}}, {"form": 5, "energy, eV": {"r²SCAN": 0.32, "PBEsol": 0.28, "RPBE": 0.24}, "in r²SCAN": {"parts": [{"part": "Si vacancy", "site's depth under the top": 0.0}, {"part": "Si on Pd's site", "site's depth under the top": 0.9}, {"part": "Pd on Si's site", "site's depth under the top": 0.0}], "the parts' distances from each other, from an antisite's lattice site": [2.42, 3.45, 2.42]}}, {"form": 6, "energy, eV": {"r²SCAN": 0.65, "PBEsol": 0.62, "RPBE": 0.57}, "in r²SCAN": {"parts": [{"part": "Si vacancy", "site's depth under the top": 0.0}], "other atoms far off any site, with that distance": [["Si", 1.89]]}}], "hops, with energies likewise": [{"hop": 1, "from form": 3, "to form": 4, "moves": ["Pd goes 1.15 Å, from off the sites to Pd's site", "Si goes 1.0 Å"], "saddle, eV": {"r²SCAN": 0.33, "PBEsol": 0.25, "RPBE": 0.33}, "r²SCAN Vineyard prefactor from form 1, THz": 0.51}, {"hop": 2, "from form": 2, "to form": 4, "moves": ["Si goes 1.63 Å, from Si's site to off the sites"], "saddle, eV": {"r²SCAN": 0.41, "PBEsol": 0.25, "RPBE": 0.37}, "r²SCAN Vineyard prefactor from form 1, THz": 2.2}, {"hop": 3, "from form": 5, "to form": 3, "moves": ["Si goes 1.15 Å, from Pd's site to off the sites", "Pd goes 0.97 Å, from Si's site to off the sites"], "saddle, eV": {"r²SCAN": 0.38, "PBEsol": 0.27, "RPBE": 0.31}, "r²SCAN Vineyard prefactor from form 1, THz": 3.3}, {"hop": 4, "from form": 5, "to form": 5, "moves": ["Pd goes 2.66 Å, from Si's site to Si's site"], "saddle, eV": {"PBEsol": 0.61, "RPBE": 0.41}, "r²SCAN Vineyard prefactor from form 1, THz": 1.1}, {"hop": 5, "from form": 2, "to form": 6, "moves": ["Si goes 1.88 Å, from Si's site to off the sites"], "saddle, eV": {"r²SCAN": 0.69, "PBEsol": 0.65, "RPBE": 0.61}, "r²SCAN Vineyard prefactor from form 1, THz": 2.9}], "directions": {"along [010]": {"the hops in one period of r²SCAN's route, each in some orientation and sense": [4, 3, 1, 2, 2, 1, 3], "limiting hop": {"r²SCAN": 4, "PBEsol": 4, "RPBE": 4}, "migration barrier, eV": {"PBEsol": 0.61, "RPBE": 0.41}, "form 1 isn't on this route, whose barrier from its own lowest form is, in eV": {"r²SCAN": 0.43, "PBEsol": 0.61, "RPBE": 0.3}, "activation energy, with its formation, eV": {"PBEsol": 0.84}, "rates": {"r²SCAN unstable mode, i THz": 1.1, "r²SCAN Vineyard prefactor from form 1, in the fixed cell, THz": 1.1, "prefactor in a method with another limiting hop or lowest form, from r²SCAN's vibrations of those, as used, THz": {"PBEsol": 2.3}, "log10 of the passages over one such saddle each way, per second, over the number of defects in the lowest form": {"100 °C": {"r²SCAN": 4.5, "PBEsol": 4.2, "RPBE": 6.5, "spread": 2.3}, "300 °C": {"r²SCAN": 7.1, "PBEsol": 7.0, "RPBE": 8.4, "spread": 1.4}, "400 °C": {"r²SCAN": 7.8, "PBEsol": 7.8, "RPBE": 8.9, "spread": 1.1}}}, "log10 of the defect's own diffusion coefficient at 300 °C, in cm²/s": {"r²SCAN": -8.1, "PBEsol": -8.5, "RPBE": -7.2}, "log10 of δD, in cm³/s": {"100 °C": {"PBEsol": -22.5, "spread": 0.0}, "300 °C": {"PBEsol": -18.4, "spread": 0.0}, "400 °C": {"PBEsol": -17.3, "spread": 0.0}}, "limiting saddle, in r²SCAN": {"moving atoms": [{"element": "Pd", "off the straight line": 0.35, "neighbours": {"Si": "2 at 2.26", "Pd": "1 at 2.84"}, "Bader charge": -0.72}], "structure": {"elements, in order": "Si18Pd24Si23Pd24", "positions": [[11.2126, -0.443, 7.4988], [12.9377, -3.5082, 8.3258], [11.2126, -2.6222, 10.2904], [14.6627, -0.443, 7.4988], [6.0376, 2.6223, 8.3258], [14.6627, -2.6222, 10.2904], [18.1127, -0.443, 7.4988], [9.4876, 2.6223, 8.3258], [7.7626, 3.5083, 10.2904], [0.8625, -0.443, 7.4988], [12.9377, 2.6223, 8.3258], [11.2126, 3.5083, 10.2904], [4.3126, -0.443, 7.4988], [6.0376, -3.5082, 8.3258], [14.6627, 3.5083, 10.2904], [7.7626, -0.443, 7.4988], [9.4876, -3.5082, 8.3258], [7.7626, -2.6222, 10.2904], [12.9377, -1.8938, 6.5], [11.2126, -4.2366, 6.5331], [12.9377, -1.1714, 9.2916], [11.2126, -4.9591, 9.3247], [16.3877, -1.8938, 6.5], [4.3126, 1.8939, 6.5331], [16.3877, -1.1714, 9.2916], [4.3126, 1.1714, 9.3247], [9.4876, 4.2367, 6.5], [7.7626, 1.8939, 6.5331], [9.4876, 4.9591, 9.2916], [7.7626, 1.1714, 9.3247], [12.9377, 4.2367, 6.5], [11.2126, 1.8939, 6.5331], [2.5875, -1.1714, 9.2916], [11.2126, 1.1714, 9.3247], [6.0376, -1.8938, 6.5], [14.6627, 1.8939, 6.5331], [6.0376, -1.1714, 9.2916], [14.6627, 1.1714, 9.3247], [9.4876, -1.8938, 6.5], [7.7626, -4.2366, 6.5331], [9.4876, -1.1714, 9.2916], [18.1127, 1.1714, 9.3247], [2.591, 0.4364, 11.1592], [11.1187, -0.4282, 13.019], [12.9098, -3.614, 13.906], [6.0253, 0.406, 11.177], [14.7679, -0.4604, 13.0662], [5.94, 2.674, 14.0034], [12.9066, -0.8254, 14.7503], [9.4537, 0.4206, 11.1426], [18.1822, -0.4406, 13.164], [9.5037, 2.5084, 14.0661], [7.7809, 3.5113, 15.7175], [12.941, 0.4405, 11.1419], [0.8538, -0.4435, 13.1264], [12.9504, 2.6933, 13.8931], [11.264, 3.4411, 15.8007], [16.4166, 0.4198, 11.1428], [4.3179, -0.4052, 13.1356], [6.0001, -3.6142, 14.0746], [14.6002, 3.3984, 15.8451], [19.8475, 0.4099, 11.1694], [7.7113, -0.4779, 13.2101], [9.6097, -3.4552, 14.0072], [7.7425, -2.5503, 15.6841], [12.9422, -1.8643, 12.1675], [11.2075, -4.21, 12.078], [12.4804, -2.6996, 15.9376], [11.1787, -4.9742, 14.8437], [16.4483, -1.9328, 12.0537], [4.3222, 1.9295, 12.0862], [16.5187, -1.1264, 14.7541], [4.2828, 1.2363, 14.8429], [9.468, 4.1907, 12.0912], [7.7665, 1.8487, 12.1158], [9.5368, 4.8968, 14.8821], [7.6218, 1.244, 14.8885], [12.9401, 4.2277, 12.0278], [11.1896, 1.8866, 12.0879], [2.6137, -1.2111, 14.8559], [11.3947, 1.1723, 14.8282], [6.059, -1.9332, 12.1008], [14.686, 1.8757, 12.0957], [5.9177, -1.2284, 14.8932], [14.474, 1.1407, 14.8439], [9.431, -1.9333, 12.0606], [7.7513, -4.2709, 12.1055], [9.4686, -1.1488, 14.7769], [18.2518, 1.2897, 14.8749]]}}}, "across [010]": "The search found no route that advances without end."}, "for reference, copper's vacancy on (111), calculated alike": {"migration barrier, eV": {"r²SCAN": 0.74, "PBEsol": 0.75, "RPBE": 0.63}, "activation energy, with its formation, eV": {"r²SCAN": 1.61, "PBEsol": 1.68, "RPBE": 1.35}}, "doubts": ["In r²SCAN the Pd vacancy on (100) forms for under 0.15 eV, so in equilibrium this face wouldn't stay as it was cut.", "In r²SCAN the Si vacancy on (100) forms for under 0.15 eV, so in equilibrium this face wouldn't stay as it was cut.", "Some of these results are doubtful; see the notes after them."], "notes_on_the_results": {"doubts": ["We chose this cut among ideal ones. ", "In r²SCAN the Si adatom on (100) forms for under 0.15 eV, so in equilibrium this face wouldn't stay as it was cut."]}, "run_times": ["r²SCAN relaxation of the crystal, and its stresses in each functional, in the DFT code (8 atoms): 150 s on 16 vCPUs (AMD EPYC).", "r²SCAN relaxation of the clean face in the DFT code (15 atoms): 38 s on 16 vCPUs (Intel Xeon).", "r²SCAN relaxation, 7 runs (89 to 90 atoms): 9 to 16 s each on one H100.", "r²SCAN single point, with a search for lower electronic states, in the DFT code, 12 runs (89 to 90 atoms): 20 to 26 s each on one H100.", "PBEsol single point, with a search for lower electronic states, in the DFT code, 12 runs (89 to 90 atoms): 14 to 32 s each on one H100.", "RPBE single point, with a search for lower electronic states, in the DFT code, 12 runs (89 to 90 atoms): 15 to 30 s each on one H100.", "r²SCAN vibrations in the DFT code (90 atoms): 37 s on one H100.", "search for forms and paths on a learned potential, 2 runs (89 atoms): 1,499 to 1,638 s each on 16 vCPUs (AMD EPYC, Intel Xeon).", "r²SCAN single points on proposed structures in the DFT code, 4 runs (89 atoms): 8 to 13 s each on one H100.", "r²SCAN climbing-image elastic band in the DFT code, 7 runs (89 atoms): 20 to 28 s each on one H100.", "r²SCAN vibrations, for some of the atoms, in the DFT code, 6 runs (89 atoms): 91 to 98 s each on one H100."]}